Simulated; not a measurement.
{"formula": "Na2Zn2O3", "space_group": "P2_1/c", "property": "electric field gradients and quadrupole couplings", "method": {"name": "r²SCAN", "program": "dft", "known_error": "In our tests on 74 crystals, 83 quadrupole couplings of various elements lay typically 10% from the measured ones, and within 25% four times in five, though small ones can be far off."}, "notes": ["The gradients are for atoms at rest. Vzz is the tensor's principal value of largest size. A coupling is the size of eQVzz/h, for the isotope's tabulated quadrupole moment Q (Stone, IAEA, INDC(NDS)-0833, 2021). A site's number counts its element's sites in the structure's order.", "The remaining notes are on the crystal's structure and ground state.", "A real form can lie above another if it is made at high pressure or temperature. DFT can also misrank two forms, as r²SCAN puts rutile above anatase, and hcp Co above bcc.", "The gap of an oxide of Zn, Cd, In or tetravalent Sn in r²SCAN is often half the real one."], "caution": "Some of these results are doubtful; see the notes after them.", "values": {"sites": {"Na": {"Vzz_1e21_V_per_m2": 1.96, "asymmetry": 0.3, "Vzz_axis": "at 79° to its shortest bond (to O)", "isotope": "23Na", "quadrupole_coupling_size_MHz": 4.93, "highest_NQR_line_MHz": 2.5}, "Zn": {"Vzz_1e21_V_per_m2": 5.27, "asymmetry": 0.39, "isotope": "67Zn", "quadrupole_coupling_size_MHz": 15.5, "highest_NQR_line_MHz": 4.53}, "O1": {"Vzz_1e21_V_per_m2": 7.44, "asymmetry": 0.21, "isotope": "17O", "quadrupole_coupling_size_MHz": 4.6, "highest_NQR_line_MHz": 1.37}, "O2": {"Vzz_1e21_V_per_m2": -3.92, "asymmetry": 0.8, "isotope": "17O", "quadrupole_coupling_size_MHz": 2.42, "highest_NQR_line_MHz": 0.663}}}, "structure": {"cell": {"a": 5.782, "b": 5.88, "c": 5.925, "beta": 118.13}, "sites": [["Na", "4e", 0.1383, 0.1565, 0.4037], ["Zn", "4e", 0.3406, 0.6233, 0.5786], ["O", "2a", 0, 0, 0], ["O", "4e", 0.3586, 0.5886, 0.2453]], "relaxed_in": "r²SCAN", "starting_structure": "a calculated one from the Materials Project"}, "ground_state": {"method": "r²SCAN", "program": "dft", "energy_above_hull_meV_per_atom": 6, "magnetic_order": "none"}, "notes_on_the_results": {"notes": ["Where the asymmetry is near 1, Vzz's sign and axis say little.", "The remaining notes are on the crystal's structure and ground state.", "The crystal lies 6 meV per atom above another structure of this formula, one from the Materials Project in space group P4_32_12."]}, "run_times": {"this_property": ["r²SCAN single point with electric field gradients (14 atoms, 252 k-points): 7 s on 16 vCPUs (AMD EPYC)."]}}